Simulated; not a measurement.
{"series": "H that leaves one passivated site, to end in a nearby bond (at H112, a dangling bond on Ge, backed by three Si) in a stack of SiO₂ on relaxed Si₀.₇₅Ge₀.₂₅(001), by the charge", "what_changes": "the charge", "about": "These values are gathered from the members' own records, and the series may have further members that aren't given here. A pair of members is compared in the methods that have both. The methods disagree on it if two put it in opposite orders, each by more than any stated margin, and it's otherwise too close to tell if one is within that margin. Signs are counted likewise. A percentage is null where the mean size is within the margin. Agreement between methods doesn't show that they're right.", "quantities": [{"quantity": "the reverse barrier, in eV", "methods_and_checks": [{"for": ["no added charge"], "about": "Plane-wave PAW DFT, with waves that fade out about a cutoff of 510 eV and end at 561, the one k-point (¼, ¼, ¼) and 0.01 eV of Gaussian smearing. A learned potential proposed each route, and r²SCAN and HSE06 each relaxed its ends and its elastic band, unless a member's note says otherwise. The other hybrids are single points on HSE06's path, and the other functionals on r²SCAN's. Each member has its own lowest route, so the partner atoms can differ, as well as what the series changes. A route has a start and an end. Each is this route's own local minimum, with the reactants or the products side by side, and their lowest form can lie well under it. Against 10 measured activation energies of H₂'s reaction with dangling bonds and of the H's loss, with zero-point terms, HSE06 was 0.35 eV off on average (16% of their size). That missed our marks, but beat predicting no change between like cases. The others' mean misses were: HISS 0.36 eV (17%), r²SCAN 0.39 eV (18%). At the Si and Ge of a channel, its barriers counted from H₂ in the gas were on average 0.33 eV too low (21%), and its energies to free an H atom 0.48 eV too high (18%). Some of the measured barriers count from H₂ dissolved in the oxide, which could move that first error by 0.1 eV (6%) either way. Those are all in Si, SiGe, SiC or SiO₂, and no other material's, passivant's or step's energy was checked. On SiO₂ on relaxed Si₀.₇₅Ge₀.₂₅(001): The alloy's order has two planes of pure Si and two of half Ge in turn, which a trend with depth will follow."}, {"for": ["+1"], "about": "Plane-wave PAW DFT, with waves that fade out about a cutoff of 510 eV and end at 561, the one k-point (¼, ¼, ¼) and 0.01 eV of Gaussian smearing. A learned potential proposed each route, and r²SCAN and HSE06 each relaxed its ends and its elastic band, unless a member's note says otherwise. The other hybrids are single points on HSE06's path, and the other functionals on r²SCAN's. Each member has its own lowest route, so the partner atoms can differ, as well as what the series changes. A route has a start and an end. Each is this route's own local minimum, with the reactants or the products side by side, and their lowest form can lie well under it. Against 10 measured activation energies of H₂'s reaction with dangling bonds and of the H's loss, with zero-point terms, HSE06 was 0.35 eV off on average (16% of their size). That missed our marks, but beat predicting no change between like cases. The others' mean misses were: HISS 0.36 eV (17%), r²SCAN 0.39 eV (18%). At the Si and Ge of a channel, its barriers counted from H₂ in the gas were on average 0.33 eV too low (21%), and its energies to free an H atom 0.48 eV too high (18%). Some of the measured barriers count from H₂ dissolved in the oxide, which could move that first error by 0.1 eV (6%) either way. Those are all in Si, SiGe, SiC or SiO₂, and no other material's, passivant's or step's energy was checked. On SiO₂ on relaxed Si₀.₇₅Ge₀.₂₅(001): The alloy's order has two planes of pure Si and two of half Ge in turn, which a trend with depth will follow."}], "members": [{"member": "no added charge", "note": "It breaks Ge5–H213 and Si14–Si22. It forms Si14–H213 and Si22–H213. In HSE06 the path passes a well of at least 0.46 eV, so it is more than one step, and only one of its tops was climbed. In r²SCAN the path from the end has to climb at least 0.51 eV out of a well past the top, which is more than its barrier. So no rate is given that way. In r²SCAN the path passes a well of at least 0.51 eV, so it is more than one step, and only one of its tops was climbed. In r²SCAN another route's end, with the products placed otherwise, lies 0.37 eV under this one's, so the barrier from there is that much higher.", "HSE06": 0.3, "HISS": 0.4, "r²SCAN": 0.29, "RPBE": 0.2}, {"member": "+1", "note": "It breaks Ge5–H213 and Si8–Si14. It forms Si8–H213 and Si14–H213. In r²SCAN another route's end, with the products placed otherwise, lies 0.14 eV under this one's, so the barrier from there is that much higher.", "HSE06": 0.55, "HISS": 0.64, "r²SCAN": 0.53}], "agreement": {"margin": 0.05, "all methods": {"on_each_member's_sign": {"agree": 2, "disagree": 0}, "on_each_pair's_order": {"agree": 1, "disagree": 0}}, "HISS against HSE06": {"on_each_member's_sign": {"agree": 2, "disagree": 0}, "on_each_pair's_order": {"agree": 1, "disagree": 0}, "mean_difference": 0.095, "mean_absolute_difference_as_percent_of_the_mean_size": 22.4, "mean_absolute_difference_in_changes_between_members_as_percent_of_their_mean_size": 4.0}, "r²SCAN against HSE06": {"on_each_member's_sign": {"agree": 2, "disagree": 0}, "on_each_pair's_order": {"agree": 1, "disagree": 0}, "mean_difference": -0.015, "mean_absolute_difference_as_percent_of_the_mean_size": 3.5, "mean_absolute_difference_in_changes_between_members_as_percent_of_their_mean_size": 4.0}}}, {"quantity": "the top's height over the separated reactants, with the site neutral, any molecule in the gas and any carrier at the band edge of Si₀.₇₅Ge₀.₂₅, in eV", "methods_and_checks": [{"for": ["no added charge"], "about": "Plane-wave PAW DFT, with waves that fade out about a cutoff of 510 eV and end at 561, the one k-point (¼, ¼, ¼) and 0.01 eV of Gaussian smearing. A learned potential proposed each route, and r²SCAN and HSE06 each relaxed its ends and its elastic band, unless a member's note says otherwise. The other hybrids are single points on HSE06's path, and the other functionals on r²SCAN's. Each member has its own lowest route, so the partner atoms can differ, as well as what the series changes. A route has a start and an end. Each is this route's own local minimum, with the reactants or the products side by side, and their lowest form can lie well under it. Against 10 measured activation energies of H₂'s reaction with dangling bonds and of the H's loss, with zero-point terms, HSE06 was 0.35 eV off on average (16% of their size). That missed our marks, but beat predicting no change between like cases. The others' mean misses were: HISS 0.36 eV (17%), r²SCAN 0.39 eV (18%). At the Si and Ge of a channel, its barriers counted from H₂ in the gas were on average 0.33 eV too low (21%), and its energies to free an H atom 0.48 eV too high (18%). Some of the measured barriers count from H₂ dissolved in the oxide, which could move that first error by 0.1 eV (6%) either way. Those are all in Si, SiGe, SiC or SiO₂, and no other material's, passivant's or step's energy was checked. On SiO₂ on relaxed Si₀.₇₅Ge₀.₂₅(001): The alloy's order has two planes of pure Si and two of half Ge in turn, which a trend with depth will follow."}, {"for": ["+1"], "about": "Plane-wave PAW DFT, with waves that fade out about a cutoff of 510 eV and end at 561, the one k-point (¼, ¼, ¼) and 0.01 eV of Gaussian smearing. A learned potential proposed each route, and r²SCAN and HSE06 each relaxed its ends and its elastic band, unless a member's note says otherwise. The other hybrids are single points on HSE06's path, and the other functionals on r²SCAN's. Each member has its own lowest route, so the partner atoms can differ, as well as what the series changes. A route has a start and an end. Each is this route's own local minimum, with the reactants or the products side by side, and their lowest form can lie well under it. Against 10 measured activation energies of H₂'s reaction with dangling bonds and of the H's loss, with zero-point terms, HSE06 was 0.35 eV off on average (16% of their size). That missed our marks, but beat predicting no change between like cases. The others' mean misses were: HISS 0.36 eV (17%), r²SCAN 0.39 eV (18%). At the Si and Ge of a channel, its barriers counted from H₂ in the gas were on average 0.33 eV too low (21%), and its energies to free an H atom 0.48 eV too high (18%). Some of the measured barriers count from H₂ dissolved in the oxide, which could move that first error by 0.1 eV (6%) either way. Those are all in Si, SiGe, SiC or SiO₂, and no other material's, passivant's or step's energy was checked. On SiO₂ on relaxed Si₀.₇₅Ge₀.₂₅(001): The alloy's order has two planes of pure Si and two of half Ge in turn, which a trend with depth will follow."}], "members": [{"member": "no added charge", "note": "It breaks Ge5–H213 and Si14–Si22. It forms Si14–H213 and Si22–H213. In HSE06 the path passes a well of at least 0.46 eV, so it is more than one step, and only one of its tops was climbed. In r²SCAN the path from the end has to climb at least 0.51 eV out of a well past the top, which is more than its barrier. So no rate is given that way. In r²SCAN the path passes a well of at least 0.51 eV, so it is more than one step, and only one of its tops was climbed. In r²SCAN another route's end, with the products placed otherwise, lies 0.37 eV under this one's, so the barrier from there is that much higher.", "HSE06": 2.32, "HISS": 2.6, "r²SCAN": 2.24, "RPBE": 2.0}, {"member": "+1", "note": "It breaks Ge5–H213 and Si8–Si14. It forms Si8–H213 and Si14–H213. In r²SCAN another route's end, with the products placed otherwise, lies 0.14 eV under this one's, so the barrier from there is that much higher.", "HSE06": 2.34, "HISS": 2.38, "r²SCAN": 2.46}], "agreement": {"margin": 0.05, "all methods": {"on_each_member's_sign": {"agree": 2, "disagree": 0}, "on_each_pair's_order": {"agree": 0, "disagree": 1}}, "HISS against HSE06": {"on_each_member's_sign": {"agree": 2, "disagree": 0}, "on_each_pair's_order": {"agree": 0, "disagree": 0, "too_close_to_tell": 1}, "mean_difference": 0.16, "mean_absolute_difference_as_percent_of_the_mean_size": 6.9, "mean_absolute_difference_in_changes_between_members_as_percent_of_their_mean_size": null}, "r²SCAN against HSE06": {"on_each_member's_sign": {"agree": 2, "disagree": 0}, "on_each_pair's_order": {"agree": 0, "disagree": 0, "too_close_to_tell": 1}, "mean_difference": 0.02, "mean_absolute_difference_as_percent_of_the_mean_size": 4.3, "mean_absolute_difference_in_changes_between_members_as_percent_of_their_mean_size": null}}}]}